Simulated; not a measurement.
{"formula": "BaCaPtAl", "space_group": "R3m", "property": "magnetic moments under pressure", "method": {"name": "r²SCAN+rVV10, from cells of slightly less and more volume with the shape and atoms relaxed, at 0 K", "program": "dft", "known_error": "In our tests of r²SCAN on three strongly magnetic metals, the net moment's fall with pressure was within 12% of the measured one in two of them, but three times too small in YFe₂, and in 29 crystals whose d ln m/d ln V was 1 or more, another meta-GGA found no magnetic order in half, and typically differed by a factor of two in the rest."}, "notes": ["Its molecules, chains or layers are only weakly bound to one another, so the modulus, and any slope per GPa, is rough.", "The values leave out spin–orbit coupling."], "caution": "The crystal's structure or ground state is in some doubt; see the notes after the results.", "values": {"log_moment_slope_with_log_volume": -3.09, "hydrostatic_bulk_modulus_GPa": 23.5}, "structure": {"cell": {"a": 4.311, "c": 24.365}, "sites": [["Ba", "3a", 0, 0, 0], ["Ca", "3a", 0, 0, 0.1772], ["Pt", "3a", 0, 0, 0.4339], ["Al", "3a", 0, 0, 0.7647]], "relaxed_in": "r²SCAN+rVV10", "starting_structure": "a calculated one from the Alexandria database"}, "ground_state": {"method": "r²SCAN+rVV10", "program": "dft", "energy_above_hull_meV_per_atom": 106, "magnetic_order": "ferromagnetic", "kind_of_order_is_decided_in_this_method": false}, "notes_on_the_results": {"notes": ["With 2% less and more volume (steps of 0.02 in ln V), and the shape and atoms relaxed, in the same magnetic order, the pressure changes by +0.51 and −0.43 GPa, which is a bulk modulus of 23.5 GPa. Each 1% of volume changes a by 0.20% and c by 0.59%.", "The integral of the spin density's size, which is 0.20 μB per atom, changes by +5.01% when squeezed and by −7.36% when stretched, so d ln m/d ln V is −3.09. The net moment changes by +0.041 and −0.059 μB per formula unit.", "The remaining notes are on the crystal's structure and ground state.", "The magnetic order is undecided, since no order with opposed spins was tried. DFT often gives a metal weak moments that the real one lacks, so this one's may not be real."]}, "run_times": {"this_property": ["r²SCAN+rVV10 relaxation in a fixed cell, 7 runs (4 atoms, 2,048 k-points, spin-polarised): from 22 s (1 step) to 1.8 min (4 steps) on 16 vCPUs, summing to 7.0 min."]}}